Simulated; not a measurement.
{"formula": "Ag2InF5", "space_group": "Cmcm", "property": "refractive index and optical absorption", "method": {"name": "r²SCAN by independent particles, moved to HSE06's gap, without excitons, local fields, phonons or spin–orbit coupling", "program": "dft", "known_error": "In our tests on 54 crystals with direct gaps over 1.2 eV, it missed the refractive index measured below the gap by 3% on average, while Abbe numbers were about a quarter too high, and absorption near the edge was often only half the measured."}, "notes": ["The onsets share the error of HSE06's gap. In our tests on 80 compounds of Cu or Ag, HSE06 missed the measured gap by 0.35 eV on average, and was usually too narrow.", "The remaining notes are on the crystal's structure and ground state.", "r²SCAN puts Cu's and Ag's filled d levels too high, so such a compound's gap is typically 1 to 2 eV too narrow, and can close."], "caution": "The crystal's structure or ground state is in some doubt; see the notes after the results.", "structure": {"cell": {"a": 4.228, "b": 12.565, "c": 10.418}, "sites": [["Ag", "8f", 0, 0.1264, 0.1054], ["In", "4c", 0, 0.827, 0.25], ["F", "4c", 0, 0.3081, 0.25], ["F", "8f", 0, 0.058, 0.6122], ["F", "8f", 0, 0.2901, 0.6091]], "relaxed_in": "r²SCAN", "starting_structure": "a calculated one from the Alexandria database"}, "values": {"refractive_index_at_long_wavelengths": 1.56, "electronic_permittivity": 2.43, "refractive_index_at_589_nm": 1.58, "refractive_index_at_589_nm_by_polarisation": {"along a": 1.56, "along b": 1.57, "along c": 1.62}, "birefringence_at_long_wavelengths": 0.055, "birefringence_at_589_nm": 0.06, "abbe_number": 32, "onset_of_direct_absorption_at_1_per_μm_eV": 3.48, "onset_above_band_gap_eV": 0.48, "onset_of_direct_absorption_at_10_per_μm_eV": 5.96, "direct_absorption_at_589_nm_per_μm": 0, "efficiency_of_an_ideal_solar_cell_0.5_μm_thick_by_direct_absorption_percent": 1.2}, "ground_state": {"method": "r²SCAN", "program": "dft", "energy_above_hull_meV_per_atom": 59, "magnetic_order": "none"}, "notes_on_the_results": {"notes": ["Every transition is moved up by 1.43 eV, which makes the least direct gap 3.15 eV, as in HSE06. The band gap in HSE06 is 3.00 eV, and without phonons nothing is absorbed between the two.", "The transition across r²SCAN's least direct gap, at Γ, is forbidden or nearly so: its Kane energy 2|p|²/m is under 0.01 eV. The first transition at that point whose mean Kane energy is 1 eV or more lies 3.01 eV higher.", "Direct absorption that is under 1 per μm, but can still matter in a thick piece, begins at the least direct gap of 3.15 eV.", "Some polarisation reaches 1 per μm at 3.40 eV, and at 3.90 eV all of them do, a spread of 0.50 eV. By axis, it is first reached at 3.40 eV along a, 3.48 eV along b and 3.90 eV along c.", "Up to 10 eV, the mean ε₂, smoothed, has peaks of 0.54 at 6.0 eV and 1.2 at 7.7 eV.", "Sunlight (AM1.5G) offers 1.9 mA/cm² above the band gap of 3.00 eV, of which a film 500 nm thick on a mirror, with no reflection at its front, absorbs 0.5 by direct transitions. With only the radiative loss of a perfect absorber with that gap, a film's efficiency would be 1.2%.", "The remaining notes are on the crystal's structure and ground state.", "The crystal lies 59 meV per atom above another structure of this formula, one from Alexandria in space group Pnma."]}, "run_times": {"this_property": ["HSE06 single point with band energies (16 atoms, 48 k-points, bands at 1 k-point): 35 s on 16 vCPUs (AMD EPYC).", "r²SCAN single point with independent-particle optics, 2 runs (16 atoms, 80 k-points): 18 s (1 k-point for the optics, 25 empty bands) and 7.5 min (56 empty bands) on 4 vCPUs (AMD EPYC).", "Together these used 40 vCPU-minutes."]}}